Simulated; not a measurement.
{"formula": "C7H6ClN5Zn", "space_group": "Cc", "property": "orbital make-up of the electronic states", "method": {"name": "r²SCAN+rVV10, with Löwdin's projections of the states", "program": "our DFT code", "known_error": "In our tests on 61 crystals, our DFT code and VASP agreed within 0.05 eV on a centre and 1 point on a share nine times in ten, but another choice of orbitals often changes a share by 10 to 60% of itself, and typically moves a centre by 0.1 eV, or by 0.3 for an early metal's d and 0.7 for a metal's p."}, "notes": ["Our DFT code projects the states on free atoms' orbitals, made orthogonal by Löwdin's method, and our own script averages over energy, so counts and shares are approximate.", "A shell's centre is the mean energy of the middle 80% of its filled states, over all its element's atoms, and its marks are the means around their 10% and 90% points. Its count includes its share of the bonds, so a formally empty shell has one too.", "In our tests against measurement (in arXiv:1505.05245 and arXiv:2007.11150), r²SCAN put the d states of Zn and Cd 1.6 to 3.2 eV too high.", "Energies are from the valence-band top, and states are counted down to −12 eV, or −17 for Zn 3d. A shell may have gaps between its marks, so its centre is a mean and needn't be a level. Weight in a distant band can pull a mark far out, and the centre too.", "The shares of the highest filled and the lowest empty state are means over any states that are degenerate with them. Those within 0.3 eV can differ, since a flatter band nearby can outweigh that state.", "The rest of the states lies in shells that aren't named, such as most elements' outer s, or in no orbital, as between the atoms. Most metals' empty p shells aren't projected on, so their neighbours' counts and shares take in part of that weight.", "The remaining notes are on the crystal's structure and ground state.", "The gap in r²SCAN+rVV10 is typically 20 to 30% too narrow, by our tests."], "caution": "Some of these results are doubtful; see the notes after them.", "values": {"filled_shells": {"Zn 3d": {"electrons_per_atom": 9.9, "centre_eV": -4.86, "lower_mark_eV": -5.8, "upper_mark_eV": -2.8}, "C 2p": {"electrons_per_atom": 2.8, "centre_eV": -4.83, "lower_mark_eV": -9.7, "upper_mark_eV": -1.1}, "N 2p": {"electrons_per_atom": 3.4, "centre_eV": -4.28, "lower_mark_eV": -10.0, "upper_mark_eV": -1.3}, "H 1s": {"electrons_per_atom": 0.7, "centre_eV": -5.39, "lower_mark_eV": -9.4, "upper_mark_eV": -2.6}, "Cl 3p": {"electrons_per_atom": 5.7, "centre_eV": -0.96, "lower_mark_eV": -2.9, "upper_mark_eV": -0.3}}, "shares_within_0.3_eV_of_the_valence_band_top_percent": {"Cl 3p": 53, "C 2p": 40, "N 2p": 2, "Zn 3d": 1, "H 1s": 1, "the rest": 1}, "shares_within_0.3_eV_of_the_conduction_band_bottom_percent": {"C 2p": 68, "N 2p": 26, "the rest": 5}, "shares_of_the_highest_filled_state_percent": {"Cl 3p": 49, "C 2p": 47, "N 2p": 1, "Zn 3d": 1, "H 1s": 1, "the rest": 1}, "shares_of_the_lowest_empty_state_percent": {"C 2p": 68, "N 2p": 26, "the rest": 6}}, "structure": {"cell": {"a": 7.047, "b": 15.741, "c": 8.455, "beta": 101.37}, "sites": [["Zn", "4a", 0.0004, 0.1394, 0.0019], ["C", "4a", 0.049, 0.4838, 0.6748], ["C", "4a", 0.0897, 0.4304, 0.1629], ["C", "4a", 0.1709, 0.4249, 0.6259], ["C", "4a", 0.2518, 0.4057, 0.1034], ["C", "4a", 0.2589, 0.2608, 0.2231], ["C", "4a", 0.3082, 0.3138, 0.0916], ["C", "4a", 0.3667, 0.4688, 0.056], ["N", "4a", 0.1327, 0.1652, 0.353], ["N", "4a", 0.1385, 0.1948, 0.2042], ["N", "4a", 0.2442, 0.2116, 0.4582], ["N", "4a", 0.326, 0.2722, 0.3805], ["N", "4a", 0.3265, 0.4485, 0.567], ["H", "4a", -0.0053, 0.3836, 0.2006], ["H", "4a", 0.1454, 0.3571, 0.6315], ["H", "4a", 0.2381, 0.2865, 0.9756], ["H", "4a", 0.4641, 0.3104, 0.0963], ["H", "4a", 0.4236, 0.0366, 0.2209], ["H", "4a", 0.4941, 0.4531, 0.0078], ["Cl", "4a", 0.2102, 0.0928, 0.8616]], "relaxed_in": "r²SCAN+rVV10", "starting_structure": "a measured one from the Crystallography Open Database"}, "ground_state": {"method": "r²SCAN+rVV10", "program": "our DFT code", "energy_above_hull_meV_per_atom": 230, "magnetic_order": "none"}, "notes_on_the_results": {"notes": ["What a shell has below the lowest energy that is counted, as in the 2s bands of N, O and F, is left out, so its count can be short. That limit may run through a band here, so the marks and centres of N 2p may depend on it."]}, "run_times": {"this_property": ["Our DFT code, r²SCAN+rVV10 single point with density of states (40 atoms, 48 k-points, 567-point k-mesh for the density of states): 2.5 min on 16 vCPUs (AMD EPYC)."]}}